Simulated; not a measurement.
{"series": "on several surfaces: first BCl₃ binds at X–H and loses Cl as HCl; and in this step the grafted group loses Cl as HCl to another X–H", "what_changes": "the surface", "about": "These values are gathered from the members' own records, and the series may have further members that aren't given here. A pair of members is compared in the methods that have both. The methods disagree on it if two put it in opposite orders, each by more than any stated margin, and it's otherwise too close to tell if one is within that margin. Signs are counted likewise. A percentage is null where the mean size is within the margin. Agreement between methods doesn't show that they're right.", "quantities": [{"quantity": "the barrier from the lowest earlier minimum on the surface to the saddle, in eV", "methods_and_checks": [{"for": ["Si(100)-(2×1), with one OH and one H on each dimer, and every OH on the same side of the row"], "about": "Plane-wave PAW DFT on slabs in VASP 6.6.1, with no zero-point terms. A learned potential proposed the structures, r²SCAN+rVV10 converged them, and any other method is a single point on those. This sort of step missed our check against measurements. Against 4 measured apparent activation energies, of silanes with silica's OH and of water with Al–CH₃, with zero-point terms added, r²SCAN+rVV10 was off by 0.27 eV on average (31% of their mean size), and too low in 2. On the same structures the error was 0.26 eV (30%) in HSE06-D3(BJ), 0.28 eV (33%) in rev-vdW-DF2, 0.48 eV (56%) in RPBE. Of 5 differences over 0.3 eV between those cases, r²SCAN+rVV10 had the right sign in 3, and was off by 0.45 eV (55%) on average. One reference was measured in supercritical CO₂, and one is our slope through two measured rates. No barrier of a metal precursor, or on a nitride, was checked. As a rough test of energies, one molecule's ligand exchanges in r²SCAN+rVV10 released this share of a whole cycle's measured heat, which includes the film's condensation: 72% for Al₂O₃. These checks, and any counts of repeated searches, are from calculations in our DFT code, another code. On our DFT code's structures for 81 cases, VASP's barriers and energies differed from that code's by a mean 0.016 eV in r²SCAN+rVV10 (1.4% of their mean size), by 0.009 eV or less in HSE06-D3(BJ) and RPBE (under 1%), and by 0.031 eV in rev-vdW-DF2 (3%). In the 38 quickest of 64 cases that were repeated whole, r²SCAN+rVV10's values differed by a median 0.013 eV (1%). But three of those searches ended with another path or site, and had values up to fourfold, or 1.5 eV, apart. RPBE has no dispersion term, so can put a state that dispersion binds, as it does a large adsorbed molecule, far too high. The methods' agreement is therefore also counted without it. A value “on a cluster” is a hybrid's on the slab, corrected to the named method on a cluster that is cut from it, and so isn't independent of that hybrid's."}, {"for": ["hydroxylated monoclinic HfO₂(-111), with 2.3 terminal OH and 2.3 bridging OH per nm²", "hydroxylated monoclinic HfO₂(001), with 7.6 bridging OH per nm²", "β-Si₃N₄(0001) with 6.0 NH₂ and 6.0 NH per nm²"], "about": "Plane-wave PAW DFT on slabs in VASP 6.6.1, with no zero-point terms. A learned potential proposed the structures, r²SCAN+rVV10 converged them, and any other method is a single point on those. This sort of step missed our check against measurements. Against 4 measured apparent activation energies, of silanes with silica's OH and of water with Al–CH₃, with zero-point terms added, r²SCAN+rVV10 was off by 0.27 eV on average (31% of their mean size), and too low in 2. On the same structures the error was 0.26 eV (30%) in HSE06-D3(BJ), 0.28 eV (33%) in rev-vdW-DF2, 0.48 eV (56%) in RPBE. Of 5 differences over 0.3 eV between those cases, r²SCAN+rVV10 had the right sign in 3, and was off by 0.45 eV (55%) on average. One reference was measured in supercritical CO₂, and one is our slope through two measured rates. No barrier of a metal precursor, or on a nitride, was checked. As a rough test of energies, one molecule's ligand exchanges in r²SCAN+rVV10 released this share of a whole cycle's measured heat, which includes the film's condensation: 72% for Al₂O₃. These checks, and any counts of repeated searches, are from calculations in our DFT code, another code. On our DFT code's structures for 81 cases, VASP's barriers and energies differed from that code's by a mean 0.016 eV in r²SCAN+rVV10 (1.4% of their mean size), by 0.009 eV or less in HSE06-D3(BJ) and RPBE (under 1%), and by 0.031 eV in rev-vdW-DF2 (3%). In the 38 quickest of 64 cases that were repeated whole, r²SCAN+rVV10's values differed by a median 0.013 eV (1%). But three of those searches ended with another path or site, and had values up to fourfold, or 1.5 eV, apart. RPBE has no dispersion term, so can put a state that dispersion binds, as it does a large adsorbed molecule, far too high. The methods' agreement is therefore also counted without it."}], "members": [{"member": "Si(100)-(2×1), with one OH and one H on each dimer, and every OH on the same side of the row", "note": "Its own record lists a doubt.", "r²SCAN+rVV10": 1.08, "CCSD(T) on a cluster": 1.25, "HSE06-D3(BJ)": 1.12, "rev-vdW-DF2": 0.99, "RPBE": 1.25, "ωB97M-V on a cluster": 1.18}, {"member": "hydroxylated monoclinic HfO₂(-111), with 2.3 terminal OH and 2.3 bridging OH per nm²", "note": "Its own record lists a doubt. Its step draws two distant sites together, and its energies may be far lower at a closer pair. Its path starts with a bond already parted, so its barrier may be only a later part's. Its largest rise ends at a product far above its lowest. Its saddle is very loose, or another motion's.", "r²SCAN+rVV10": 2.0, "HSE06-D3(BJ)": 1.95, "rev-vdW-DF2": 1.82, "RPBE": 1.37}, {"member": "hydroxylated monoclinic HfO₂(001), with 7.6 bridging OH per nm²", "note": "Only a part of the step has a saddle."}, {"member": "β-Si₃N₄(0001) with 6.0 NH₂ and 6.0 NH per nm²", "note": "Only a part of the step has a saddle."}], "agreement": {"margin": 0.03, "all methods but CCSD(T) on a cluster and RPBE and ωB97M-V on a cluster": {"on_each_member's_sign": {"agree": 2, "disagree": 0}, "on_each_pair's_order": {"agree": 1, "disagree": 0}}, "all methods": {"on_each_member's_sign": {"agree": 2, "disagree": 0}, "on_each_pair's_order": {"agree": 1, "disagree": 0}}, "HSE06-D3(BJ) against r²SCAN+rVV10": {"on_each_member's_sign": {"agree": 2, "disagree": 0}, "on_each_pair's_order": {"agree": 1, "disagree": 0}, "mean_difference": -0.005, "mean_absolute_difference_as_percent_of_the_mean_size": 2.9, "mean_absolute_difference_in_changes_between_members_as_percent_of_their_mean_size": 9.8}, "rev-vdW-DF2 against r²SCAN+rVV10": {"on_each_member's_sign": {"agree": 2, "disagree": 0}, "on_each_pair's_order": {"agree": 1, "disagree": 0}, "mean_difference": -0.135, "mean_absolute_difference_as_percent_of_the_mean_size": 8.8, "mean_absolute_difference_in_changes_between_members_as_percent_of_their_mean_size": 9.8}, "RPBE against r²SCAN+rVV10": {"on_each_member's_sign": {"agree": 2, "disagree": 0}, "on_each_pair's_order": {"agree": 1, "disagree": 0}, "mean_difference": -0.23, "mean_absolute_difference_as_percent_of_the_mean_size": 26.0, "mean_absolute_difference_in_changes_between_members_as_percent_of_their_mean_size": 87.0}}}, {"quantity": "the largest rise on the whole way from the reactants to the products, any desorption included, in eV", "methods_and_checks": [{"for": ["Si(100)-(2×1), with one OH and one H on each dimer, and every OH on the same side of the row"], "about": "Plane-wave PAW DFT on slabs in VASP 6.6.1, with no zero-point terms. A learned potential proposed the structures, r²SCAN+rVV10 converged them, and any other method is a single point on those. This sort of step missed our check against measurements. Against 4 measured apparent activation energies, of silanes with silica's OH and of water with Al–CH₃, with zero-point terms added, r²SCAN+rVV10 was off by 0.27 eV on average (31% of their mean size), and too low in 2. On the same structures the error was 0.26 eV (30%) in HSE06-D3(BJ), 0.28 eV (33%) in rev-vdW-DF2, 0.48 eV (56%) in RPBE. Of 5 differences over 0.3 eV between those cases, r²SCAN+rVV10 had the right sign in 3, and was off by 0.45 eV (55%) on average. One reference was measured in supercritical CO₂, and one is our slope through two measured rates. No barrier of a metal precursor, or on a nitride, was checked. As a rough test of energies, one molecule's ligand exchanges in r²SCAN+rVV10 released this share of a whole cycle's measured heat, which includes the film's condensation: 72% for Al₂O₃. These checks, and any counts of repeated searches, are from calculations in our DFT code, another code. On our DFT code's structures for 81 cases, VASP's barriers and energies differed from that code's by a mean 0.016 eV in r²SCAN+rVV10 (1.4% of their mean size), by 0.009 eV or less in HSE06-D3(BJ) and RPBE (under 1%), and by 0.031 eV in rev-vdW-DF2 (3%). In the 38 quickest of 64 cases that were repeated whole, r²SCAN+rVV10's values differed by a median 0.013 eV (1%). But three of those searches ended with another path or site, and had values up to fourfold, or 1.5 eV, apart. RPBE has no dispersion term, so can put a state that dispersion binds, as it does a large adsorbed molecule, far too high. The methods' agreement is therefore also counted without it. A value “on a cluster” is a hybrid's on the slab, corrected to the named method on a cluster that is cut from it, and so isn't independent of that hybrid's."}, {"for": ["hydroxylated monoclinic HfO₂(-111), with 2.3 terminal OH and 2.3 bridging OH per nm²", "hydroxylated monoclinic HfO₂(001), with 7.6 bridging OH per nm²", "β-Si₃N₄(0001) with 6.0 NH₂ and 6.0 NH per nm²"], "about": "Plane-wave PAW DFT on slabs in VASP 6.6.1, with no zero-point terms. A learned potential proposed the structures, r²SCAN+rVV10 converged them, and any other method is a single point on those. This sort of step missed our check against measurements. Against 4 measured apparent activation energies, of silanes with silica's OH and of water with Al–CH₃, with zero-point terms added, r²SCAN+rVV10 was off by 0.27 eV on average (31% of their mean size), and too low in 2. On the same structures the error was 0.26 eV (30%) in HSE06-D3(BJ), 0.28 eV (33%) in rev-vdW-DF2, 0.48 eV (56%) in RPBE. Of 5 differences over 0.3 eV between those cases, r²SCAN+rVV10 had the right sign in 3, and was off by 0.45 eV (55%) on average. One reference was measured in supercritical CO₂, and one is our slope through two measured rates. No barrier of a metal precursor, or on a nitride, was checked. As a rough test of energies, one molecule's ligand exchanges in r²SCAN+rVV10 released this share of a whole cycle's measured heat, which includes the film's condensation: 72% for Al₂O₃. These checks, and any counts of repeated searches, are from calculations in our DFT code, another code. On our DFT code's structures for 81 cases, VASP's barriers and energies differed from that code's by a mean 0.016 eV in r²SCAN+rVV10 (1.4% of their mean size), by 0.009 eV or less in HSE06-D3(BJ) and RPBE (under 1%), and by 0.031 eV in rev-vdW-DF2 (3%). In the 38 quickest of 64 cases that were repeated whole, r²SCAN+rVV10's values differed by a median 0.013 eV (1%). But three of those searches ended with another path or site, and had values up to fourfold, or 1.5 eV, apart. RPBE has no dispersion term, so can put a state that dispersion binds, as it does a large adsorbed molecule, far too high. The methods' agreement is therefore also counted without it."}], "members": [{"member": "Si(100)-(2×1), with one OH and one H on each dimer, and every OH on the same side of the row", "note": "Its own record lists a doubt.", "r²SCAN+rVV10": 1.08, "CCSD(T) on a cluster": 1.25, "HSE06-D3(BJ)": 1.12, "rev-vdW-DF2": 0.99, "RPBE": 1.25, "ωB97M-V on a cluster": 1.18}, {"member": "hydroxylated monoclinic HfO₂(-111), with 2.3 terminal OH and 2.3 bridging OH per nm²", "note": "Its own record lists a doubt. Its step draws two distant sites together, and its energies may be far lower at a closer pair. Its path starts with a bond already parted, so its barrier may be only a later part's. Its largest rise ends at a product far above its lowest.", "r²SCAN+rVV10": 2.49, "HSE06-D3(BJ)": 2.49, "rev-vdW-DF2": 2.27, "RPBE": 1.54}, {"member": "hydroxylated monoclinic HfO₂(001), with 7.6 bridging OH per nm²", "note": "Its own record lists a doubt. Its largest rise ends at a product far above its lowest.", "r²SCAN+rVV10": 1.76, "HSE06-D3(BJ)": 1.75, "rev-vdW-DF2": 1.56, "RPBE": 0.82}, {"member": "β-Si₃N₄(0001) with 6.0 NH₂ and 6.0 NH per nm²", "note": "Its own record lists a doubt. One of its bonds parts where no saddle was located, so its value may be too low.", "r²SCAN+rVV10": 1.08, "HSE06-D3(BJ)": 1.1, "rev-vdW-DF2": 1.09, "RPBE": 1.54}], "agreement": {"margin": 0.03, "all methods but CCSD(T) on a cluster and RPBE and ωB97M-V on a cluster": {"on_each_member's_sign": {"agree": 4, "disagree": 0}, "on_each_pair's_order": {"agree": 5, "disagree": 0, "too_close_to_tell": 1}}, "all methods": {"on_each_member's_sign": {"agree": 4, "disagree": 0}, "on_each_pair's_order": {"agree": 2, "disagree": 2, "too_close_to_tell": 2}}, "HSE06-D3(BJ) against r²SCAN+rVV10": {"on_each_member's_sign": {"agree": 4, "disagree": 0}, "on_each_pair's_order": {"agree": 5, "disagree": 0, "too_close_to_tell": 1}, "mean_difference": 0.0125, "mean_absolute_difference_as_percent_of_the_mean_size": 1.1, "mean_absolute_difference_in_changes_between_members_as_percent_of_their_mean_size": 3.5}, "rev-vdW-DF2 against r²SCAN+rVV10": {"on_each_member's_sign": {"agree": 4, "disagree": 0}, "on_each_pair's_order": {"agree": 5, "disagree": 0, "too_close_to_tell": 1}, "mean_difference": -0.125, "mean_absolute_difference_as_percent_of_the_mean_size": 8.1, "mean_absolute_difference_in_changes_between_members_as_percent_of_their_mean_size": 16.3}, "RPBE against r²SCAN+rVV10": {"on_each_member's_sign": {"agree": 4, "disagree": 0}, "on_each_pair's_order": {"agree": 2, "disagree": 2, "too_close_to_tell": 2}, "mean_difference": -0.315, "mean_absolute_difference_as_percent_of_the_mean_size": 39.3, "mean_absolute_difference_in_changes_between_members_as_percent_of_their_mean_size": 108.8}}}, {"quantity": "the reaction energy, in eV"}]}